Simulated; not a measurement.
{"formula": "Fe3O4", "space_group": "Imma", "property": "the optical frequencies, with the atoms that move in each", "method": {"name": "lattice dynamics at Γ, starting from the crystal as relaxed in r²SCAN+U (U = 2.5 eV on Fe)", "program": "our DFT code", "run_in": "r²SCAN+U", "as_run": ["Our DFT code calculated the vibrations at Γ from displacements in r²SCAN+U, for the relaxed crystal, in its magnetic order."], "in_general": "The harmonic frequencies at the zone centre of the primitive cell are calculated in the ground state's own method and magnetic order, for a metal or an insulator. They leave out the longitudinal shift, anharmonicity and the rest of the zone, so they can't show that a crystal is stable. Against 15 or more crystals' measurements, r²SCAN's and HSE06's highest frequency was typically 2 or 3% off, more if soft. Our DFT code gives the force constants, or VASP the forces on displaced atoms, from which our own scripts take them. The scripts impose the crystal's symmetry and the acoustic sum rule, and find the modes.", "caveats": ["An imaginary frequency means that in r²SCAN+U the crystal would distort along that vibration."]}, "notes": ["Our DFT code calculated the vibrations at Γ from displacements in r²SCAN+U, for the relaxed crystal, in its magnetic order."], "caution": "Some of these results are doubtful; see the notes after them.", "structure": {"cell": {"a": 5.914, "b": 5.979, "c": 8.506}, "sites": [["Fe", "4a", 0, 0, 0], ["Fe", "4c", 0.25, 0.25, 0.25], ["Fe", "4e", 0, 0.25, 0.6309], ["O", "8h", 0, 0.0041, 0.2382], ["O", "8i", 0.2358, 0.25, 0.9982]], "relaxed_in": "r²SCAN+U (U = 2.5 eV on Fe)", "starting_structure": "a measured one from the Crystallography Open Database"}, "values": {"lowest_optical_vibration_at_Γ_in_cm⁻¹": -288, "highest_vibration_at_Γ_without_the_longitudinal_shift_in_cm⁻¹": 680}, "notes_on_the_results": {"notes": ["Optical vibrations at Γ in cm⁻¹, each with the element that has the largest share of its kinetic energy: 288i (100% O), 210i (100% O), 140 (92% Fe), 141 (92% Fe), 144 (91% Fe), 159 (91% Fe), 170 (85% Fe), 194 (88% Fe), 211 (78% Fe), 212 (97% Fe), 213 (77% Fe), 217 (81% Fe), 217 (99% Fe), 297 (100% O), 306 (75% O), 313 (100% O), 323 (61% O), 326 (99% O), 337 (87% Fe), 345 (63% Fe), 346 (67% Fe), 351 (91% Fe), 359 (90% O), 368 (74% Fe), 370 (70% O), 385 (86% O), 420 (82% O), 452 (88% O), 455 (89% O), 463 (99% O), 463 (98% O), 524 (100% O), 524 (84% O), 544 (90% O), 557 (87% O), 567 (85% O), 571 (90% O), 666 (97% O), 680 (100% O). In a polar crystal these are the transverse frequencies.", "An imaginary frequency means that in r²SCAN+U the crystal would distort along that vibration. Moving the atoms along the vibration at 288i cm⁻¹ would lower the space group to C2/c.", "By site, the lowest vibration's kinetic energy is 99% O1.", "With an imaginary vibration, no element's frequency in step with its copies is given, nor the root mean square of all."]}, "run_times": {"this_calculation": ["Our DFT code, r²SCAN+U finite-difference Γ-point phonons with their ground state (14 atoms, 245 k-points, spin-polarised): 20 min on 16 vCPUs (Intel Xeon)."]}}